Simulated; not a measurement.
{"formula": "Ti2Pd2Sn", "space_group": "R-3m", "property": "electric field gradients and quadrupole couplings", "method": {"name": "r²SCAN", "program": "our DFT code", "known_error": "In our tests on 74 crystals, none a known magnet or with a U, 83 quadrupole couplings lay typically 10% from the measured ones, but small ones can be far off, and in four salts with nearly degenerate d orbitals Fe's Mössbauer splittings were mostly 1.6 to 3 times too large."}, "notes": ["The gradients are for atoms at rest. Vzz is the tensor's principal value of largest size. A coupling is the size of eQVzz/h, for the isotope's tabulated quadrupole moment Q (Stone, IAEA, INDC(NDS)-0833, 2021).", "Spin–orbit coupling is left out, which can move the gradients at and beside Sn. In our tests it moved some heavy elements' by next to nothing, and Bi's in Bi₂Se₃ by over half.", "The gradient at Pd is what is left of large parts that cancel. In our repeats of gradients over 0.3 × 10²¹ V/m² that passed our other checks, our DFT code's and VASP's sizes differed by over a quarter at 3 of 36 sites of Pd and 12 of 55 of Pt.", "The gradients are those of the magnetic state, whose order, uneven filling of the orbitals or slight distortion can give a site a gradient or an asymmetry that the structure's symmetry forbids. Where it makes a site's atoms differ, the largest is given. An NQR line leaves out the hyperfine field of that order, which would split it.", "The remaining notes are on the crystal's structure and ground state.", "r²SCAN can give a metal moments that are too large, or that the real one lacks, and can choose the wrong order."], "caution": "Some of these results are doubtful; see the notes after them.", "values": {"sites": {"Ti": {"Vzz_1e21_V_per_m2": 1.62, "asymmetry": 0.0, "Vzz_axis": "along c (along its bonds to Pd and Sn)", "isotope": "49Ti", "quadrupole_coupling_size_MHz": 9.66, "highest_NQR_line_MHz": 2.07}, "Pd": {"Vzz_1e21_V_per_m2": -3.29, "asymmetry": 0.0, "isotope": "105Pd", "quadrupole_coupling_size_MHz": 52.5, "highest_NQR_line_MHz": 15.8}, "Sn": {"Vzz_1e21_V_per_m2": -6.83, "asymmetry": 0.0}}}, "structure": {"cell": {"a": 4.493, "c": 14.275}, "sites": [["Ti", "6c", 0, 0, 0.2067], ["Pd", "6c", 0, 0, 0.4044], ["Sn", "3a", 0, 0, 0]], "relaxed_in": "r²SCAN", "starting_structure": "a calculated one from the Alexandria database"}, "ground_state": {"method": "r²SCAN", "program": "our DFT code", "energy_above_hull_meV_per_atom": 30, "magnetic_order": "ferromagnetic"}, "notes_on_the_results": {"notes": ["At Pd and Sn, a coarser mesh of k-points may change the gradient by up to a quarter, or by 0.04 × 10²¹ V/m² where it is small."]}, "run_times": {"this_property": ["Our DFT code, r²SCAN single point with electric field gradients, 2 runs (5 atoms, spin-polarised): 27 s (2,560 k-points) and 35 s (5,400 k-points) on 16 vCPUs (AMD EPYC)."]}}